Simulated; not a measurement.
{"formula": "Ag3Au4", "space_group": "I4/mmm", "property": "optical response and colour of a metal", "method": {"name": "r²SCAN", "program": "dft", "known_error": "In our tests on 21 metals, its reflectance near 633 nm missed the measured one by 4 percentage points in the median, but by 19 to 28 in copper, TiN and AuAl₂, and in an earlier test by 38 in VN."}, "notes": ["The spectrum is that of independent particles, without local fields or spin–orbit coupling. The free electrons' damping isn't calculated, but taken as 0.1 eV. The transitions between bands are smeared by 0.1 eV, and their lifetimes, which would smooth peaks and dips, are left out.", "A reflectance is a flat surface's at normal incidence, and the colour is that of its mirror reflection in daylight. They and ε are means over polarisations. The film is free-standing and has that mean ε, and the sunlight is AM1.5G. The sphere is far smaller than the wavelength, and a value for a range is a mean over photon energy.", "r²SCAN puts the filled d bands of Ag and Au too high, so any transitions from them begin too low, in a true metal by some tenths of an eV.", "The lowest plasmon is taken as the first energy at which ε₁ rises through zero with an ε₂ under 2, or under 5 if that zero is sharp."], "structure": {"cell": {"a": 3.468, "c": 20.497}, "sites": [["Ag", "2a", 0, 0, 0], ["Ag", "4e", 0, 0, 0.2859], ["Au", "4e", 0, 0, 0.1433], ["Au", "4e", 0, 0, 0.4287]], "relaxed_in": "r²SCAN", "starting_structure": "a calculated one from the Alexandria database"}, "values": {"unscreened_plasma_energy_of_free_electrons_eV": 7.93, "least_unscreened_plasma_energy_over_polarisations_eV": 7.87, "polarisation_of_plasmon_and_onset": "none, as they are those of the mean ε", "lowest_plasmon_eV": null, "interband_onset_eV": null, "reflectance_percent": {"450 nm": 52, "550 nm": 74, "633 nm": 88, "650 nm": 90}, "permittivity_at_633_nm": {"ε1": -14, "ε2": 3.5}, "interband_ε2": {"0.5 eV": 70, "0.75 eV": 41, "1 eV": 16, "1.25 eV": 7.7, "1.5 eV": 4.6, "2 eV": 2.7, "3 eV": 6.0, "5 eV": 4.1}, "plasmonic_quality_−ε1/ε2_at_633_nm": 4.0, "colour_CIELAB": {"L*": 89, "a*": 5, "b*": 19, "C*": 20}, "sunlight_absorbed_by_an_opaque_piece_percent": 18, "daylight_through_a_10_nm_film_percent": 54, "width_of_hyperbolic_range_eV": 0.0, "absorption_of_a_small_sphere_in_water_um2_per_um3": {"400 to 700 nm": 34, "700 to 1350 nm": 1.1}, "mean_interband_ε2_from_800_to_2500_nm": 26}, "ground_state": {"method": "r²SCAN", "program": "dft", "energy_above_hull_meV_per_atom": 43, "magnetic_order": "none"}, "notes_on_the_results": {"notes": ["The free electrons' plasma energy is 7.93 eV (7.9 across c and 8.0 along c). The mean ε₁ first rises through zero at 5.48 eV, but with an ε₂ of 3.8 that is too damped to count as a plasmon. With such a loss a zero counts only if its width is under a fifth of its energy, and this one's width is more than that energy. The mean ε has no plasmon up to 23 eV.", "Up to 8 eV, the mean ε₂ of the transitions between bands has a local peak of 6.0 at 2.9 eV. It is already over 1 at 0.3 eV, the lowest energy that is looked at, so no onset is given.", "At 633 nm, depending on the polarisation, it reflects 86% across c and 92% along c, a contrast of 6 points.", "The absorption of a small sphere of it in water has no strong, clear peak between 0.5 and 5 eV, but rises to 81 μm² per μm³ by 5 eV. The sphere's plasmon needs ε₁ near −3.5 and a small ε₂.", "From 5.17 eV to 5.72 eV, ε₁ is negative for one polarisation and positive for another. But to count as hyperbolic it has to be larger in size than ε₂ in both, and no such range is 0.05 eV wide. Within that stretch it comes nearest at 5.38 eV, where ε is −0.24 + 4.0i across c and 0.22 + 3.6i along c.", "The remaining notes are on the crystal's structure and ground state.", "Another structure of this formula, one from Alexandria in space group Immm, lies 41 meV per atom below the crystal."]}, "run_times": {"this_property": ["r²SCAN single point with independent-particle optics (7 atoms, 675 k-points, 107 bands, k·p interpolation between the k-points): 48 s on 4 vCPUs (AMD EPYC)."]}}